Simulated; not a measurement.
{"formula": "DyFe4Al8", "space_group": "I4/mmm", "property": "plasma frequency and Fermi velocity", "method": {"name": "r²SCAN", "program": "Our DFT code and BoltzTraP2 26.3.1", "known_error": "In our tests on 28 metals, its plasma frequencies missed the measured ones by 13% in the median and were mostly too high, most of all in the magnets Fe and FeSn, at 1.7 and 2.6 times the measured."}, "notes": ["BoltzTraP2 interpolated the bands from 285 irreducible k-points. The sums over the Fermi surface are at 300 K, without spin–orbit coupling. The plasma frequency is Drude's, unscreened. All electrons are taken to have one mean free path λ, which isn't calculated. Correlations that make electrons heavier are left out.", "These are the figures of the magnetic order that is given, and can change much with that order.", "The remaining notes are on the crystal's structure and ground state.", "Dy is calculated as trivalent, with its 4f electrons held in the core, so their moment and levels are left out. Its PAW file is pslibrary's, regenerated with an added f projector that was set by agreement with VASP.", "r²SCAN can give a metal moments that are too large, or that the real one lacks, and can choose the wrong order."], "values": {"plasma_frequency_eV": 3.94, "rms_fermi_velocity_1e5_m_per_s": 4.31, "resistivity_times_mean_free_path_1e-16_ohm_m2": 15.5, "lowest_plasma_frequency_eV": 3.03, "highest_plasma_frequency_eV": 4.33, "resistivity_times_mean_free_path_along_best_axis_1e-16_ohm_m2": 12.9, "resistivity_times_mean_free_path_along_worst_axis_1e-16_ohm_m2": 26.0, "spin_polarisation_of_current_percent": 18}, "structure": {"cell": {"a": 8.713, "c": 4.992}, "sites": [["Dy", "2a", 0, 0, 0], ["Fe", "8f", 0.25, 0.25, 0.25], ["Al", "8i", 0.3415, 0, 0], ["Al", "8j", 0.278, 0.5, 0]], "relaxed_in": "r²SCAN", "starting_structure": "a calculated one from the Materials Project"}, "ground_state": {"method": "r²SCAN", "program": "our DFT code", "energy_above_hull_meV_per_atom": 0, "magnetic_order_without_4f_moments": "ferromagnetic"}, "notes_on_the_results": {"notes": ["The plasma frequency is 4.33 eV in the ab plane and 3.03 along c, with a root mean square of 3.94.", "The resistivity times λ is 12.9 × 10⁻¹⁶ Ω m² in the ab plane and 26.0 along c, with a harmonic mean of 15.5.", "The mean plasma frequency is 3.03 eV for the majority spin and 2.52 eV for the minority spin, which add in squares. In these sums the two spins have 0.13 and 0.33 states per eV and atom, with root-mean-square velocities of 6.18 and 3.27 × 10⁵ m/s. With one relaxation time, the current's spin polarisation is 18%, in favour of the majority spin."]}, "run_times": {"this_property": ["Our DFT code, r²SCAN single point with band energies, 5 runs (13 atoms, 500 k-points, spin-polarised): from 17 s (bands at 120 k-points) to 30 s (bands at 320 k-points) on 16 vCPUs (AMD EPYC), summing to 1.9 min.", "BoltzTraP2, band interpolation and Boltzmann transport, 3 runs (13 atoms): from 8 s (12 bands, 51 irreducible k-points) to 15 s (14 bands, 285 irreducible k-points) on 4 vCPUs (Intel Xeon), summing to 32 s.", "Together these used 33 vCPU-minutes."]}}